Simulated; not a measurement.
{"formula": "Na3AuO3", "space_group": "P4_2/mnm", "property": "Bader charges", "method": {"name": "r²SCAN, with Bader's analysis of the density", "program": "our DFT code", "known_error": "In our tests on over 100 crystals, our DFT code's and VASP's mean charges of an element differed by 0.01 e in the median, and by about 0.3 e at most, in perchlorates, where our DFT code's match a calculation with all the electrons."}, "notes": ["Sites are numbered by element in the order of the structure's list, and are given only where an element's atoms differ by 0.05 e or more.", "A Bader charge is not an oxidation state: in a salt it's usually smaller, and in an alloy it also counts how the atoms share the space.", "Our own script averages the atoms' charges, and gives any maximum of the density on a bond between two like atoms of a non-metal or metalloid to those atoms.", "The values leave out spin–orbit coupling.", "The remaining notes are on the crystal's structure and ground state.", "In our tests on compounds of Rh, Ir, Pd, Pt or Au with oxygen or a halogen, the gap in r²SCAN was typically 30 to 50% narrower than HSE06's, which may itself be too wide."], "structure": {"cell": {"a": 9.342, "c": 4.524}, "sites": [["Na", "4f", 0.1446, 0.1446, 0], ["Na", "8i", 0.1238, 0.6214, 0], ["Au", "4f", 0.3828, 0.3828, 0], ["O", "4g", 0.3969, 0.6031, 0], ["O", "8i", 0.17, 0.3845, 0]], "relaxed_in": "r²SCAN", "starting_structure": "a calculated one from the Materials Project"}, "values": {"mean_charges_e": {"Na": 0.86, "Au": 0.9, "O": -1.16}, "charges_of_unlike_sites_e": {"O1": -1.08, "O2": -1.2}, "mean_basin_volumes_Å3": {"Na": 8.8, "Au": 23.8, "O": 16.2}}, "ground_state": {"method": "r²SCAN", "program": "our DFT code", "energy_above_hull_meV_per_atom": 0, "magnetic_order": "none"}, "run_times": {"this_property": ["Our DFT code, r²SCAN single point with Bader charges (28 atoms, 90 k-points): 21 s on 4 vCPUs (Intel Xeon)."]}}